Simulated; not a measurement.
{"formula": "Sc2SeS2", "space_group": "Immm", "property": "point defect", "of": {"defect": "interstitial H"}, "method": {"name": "r²SCAN supercell at one k-point, searched from several starting structures in PBEsol, corrected for its size, and set against HSE06's band edges", "program": "VASP 6.6.1, with our DFT code for the band edges and the permittivity, and pydefect 0.10.1 for the correction", "known_error": "Hydrogen's levels were 0.07 eV from measured ones on average in eight semiconductors; formation energies were 0.5 eV off for Schottky and Frenkel pairs, nearly all in halides, and a like calculation of neutral oxygen vacancies was 0.8 eV off."}, "notes": ["Charges from +1 to −1 were calculated, in a supercell of 50 atoms whose images lie 10.9 Å apart. There, at one mean-value k-point, away from Γ, VASP relaxed ten defect structures with PBEsol, and then, with r²SCAN, the best at each charge that the defect held. A relaxation stops, often at its first step in the second functional, once it is predicted to gain under 4 meV more in the first or 8 meV in the second, and that gain is counted. One that runs out of steps may have up to 50 meV left. The size correction (after Kumagai and Oba) uses a static permittivity of 15 to 22 by axis.", "Only its likeliest places were calculated, so a lower one may have been missed. Only the nearest neighbours are listed, so longer bonds may be left out.", "The remaining notes are on the crystal's structure and ground state.", "The gap in r²SCAN is typically 20 to 30% too narrow, by our tests."], "values": {"host_band_gap_eV": 2.13, "stable_charges": [1, -1], "transition_levels": [{"charges": "+1/-1", "above_valence_band_eV": 1.8, "below_conduction_band_eV": 0.32}], "formation_energy_with_fermi_level_at_valence_band_top_eV": {"+1": -0.03, "-1": 3.58}, "formation_energy_with_fermi_level_in_mid_gap_eV": 1.04, "growth_for_these_energies": {"favours_the_defect": "most", "chemical_potentials_from_elements_at_0_K_eV": {"H": -0.71}, "in_equilibrium_with": ["H₂ gas at 1000 K and 1 bar"]}}, "structure": {"cell": {"a": 3.765, "b": 5.112, "c": 11.86}, "sites": [["Sc", "4i", 0, 0, 0.1631], ["Se", "2b", 0, 0.5, 0.5], ["S", "4j", 0.5, 0, 0.3098]], "relaxed_in": "r²SCAN", "starting_structure": "a calculated one, made by putting other elements into a structure from the Materials Project or the Crystallography Open Database and relaxing it with the learned potential PET-OMat"}, "ground_state": {"method": "r²SCAN", "program": "our DFT code", "energy_above_hull_meV_per_atom": 13, "magnetic_order": "none"}, "notes_on_the_results": {"notes": ["Aligned by the mean electrostatic potential, HSE06's valence-band top lies 0.27 eV below r²SCAN's, and its conduction-band bottom 0.28 eV above r²SCAN's, whose gap is 1.59 eV with the supercell's settings. Unless it is said below, a deep level stays put while those edges move, so its depth changes by that edge's shift.", "The level (+1/−1) takes more than one electron at once (negative U), and there the charge 0 lies 0.30 eV higher by a hydrogen-like estimate.", "At a charge of +1, it has 1 Se at 1.48 Å. At a charge of −1, it has 2 Sc at 1.93 Å.", "H₂ is taken as no richer than at 1000 K and 1 bar, and all else is at 0 K. Steam and hydrogen's other gaseous compounds are counted only as solids at 0 K, so in a crystal that hydrogen reduces easily the true formation energy is higher. With the Fermi level less than 0.03 eV above the valence-band top its energy is below zero, so it would form until it had pushed the Fermi level back."]}, "run_times": {"this_property": ["Our DFT code, r²SCAN single point (5 atoms, 72 k-points): 5 s on 4 vCPUs (AMD EPYC).", "Our DFT code, HSE06 single point with band energies (5 atoms, 72 k-points, bands at 3 k-points): 80 s on 16 vCPUs (AMD EPYC).", "Our DFT code, r²SCAN single point with band energies (5 atoms, 243 k-points, bands at 4 k-points): 9 s on 4 vCPUs (AMD EPYC).", "Our DFT code, r²SCAN DFPT Γ-point phonons, permittivity and Born charges with their ground state (5 atoms, 144 k-points, further k-points of its own for the field's response): 17 s on 16 vCPUs (AMD EPYC).", "pydefect, finite-size charge corrections, 10 runs: 2 to 3 s each on 4 vCPUs, summing to 21 s.", "Its runs, timed or not, include those on the perfect crystal, and any on an element, but not those behind its hull of competing phases."]}}